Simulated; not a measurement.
{"formula": "Ba2HI2F", "space_group": "P-4m2", "property": "lattice thermal conductivity", "of": {"temperature_K": 300}, "method": {"name": "the phonons' Boltzmann equation with three-phonon, four-phonon and isotope scattering, and wave-like tunnelling between branches, on forces from r²SCAN+rVV10", "program": "The DFT code, phono3py 4.13 and FourPhonon 1.3, with our own scripts for the force constants", "known_error": "In our test of r²SCAN near 300 K on 44 crystals that are bonded in three dimensions, it lay typically 13% above single crystals' measured values and 50% above polycrystals', and one in ten was off by a factor of 2. None of those was a metal or a magnet, or held hydrogen."}, "notes": ["The crystal is taken as perfectly ordered, and any mixing of its elements on one kind of site, as in a solid solution, would usually lower the conductivity, and greatly if their masses differ widely.", "The conductivity is a mean over directions, for the perfect lattice as it is at 0 K, whether or not that survives to this temperature.", "The force constants were fitted to the forces in 156 randomly displaced supercells, with Born charges found by perturbation theory with r²SCAN.", "The strongest bonds set the cubic forces' share, which says little of a loosely held atom.", "The carriers' medians are weighted by the heat that each mode carries, and that of the free path needn't be the product of the other two. These medians follow whichever modes still carry the heat, so more scattering can raise them.", "Branches are counted from the lowest at each wavevector.", "The phonons' mesh has 2,025 wavevectors, and a listed mode's share of the heat is that of all its equivalent wavevectors together. The modes nearest Γ also stand for the longer waves that the mesh misses, so their shares, and those of the lowest frequencies, depend on the mesh. The four-phonon rates are sampled at random, so the lifetime and share of a mode that is scattered mostly that way can be far off.", "Tunnelling between branches is in the conductivity, and is left out of the shares of the heat and of the medians.", "Hydrogen's zero-point motion is large, and its effect on the force constants is left out. In our test, r²SCAN gave LiH 1.5 times its measured conductivity, and NaH 3 times a pressed pellet's.", "Wavevectors q are in the reciprocal axes of the conventional cell.", "The values leave out spin–orbit coupling.", "The remaining notes are on the crystal's structure and ground state.", "The gap of a halide in r²SCAN+rVV10 is typically 25 to 35% too narrow, by our tests.", "With spin–orbit coupling a gap in r²SCAN+rVV10 is usually too narrow, so it needn't be nearer the real one than the gap without."], "structure": {"cell": {"a": 4.689, "c": 7.743}, "sites": [["Ba", "2g", 0, 0.5, 0.1703], ["H", "1a", 0, 0, 0], ["I", "2g", 0, 0.5, 0.6567], ["F", "1b", 0.5, 0.5, 0]], "relaxed_in": "r²SCAN+rVV10", "starting_structure": "a calculated one from the Open Quantum Materials Database"}, "values": {"conductivity_W_per_m_K": 2.2, "conductivity_by_axis_W_per_m_K": {"a": 2.6, "b": 2.6, "c": 1.5}, "isotopically_pure_conductivity_W_per_m_K": 2.2, "conductivity_in_100_nm_grains_W_per_m_K": 1.8, "conductivity_by_axis_within_one_100_nm_grain_W_per_m_K": {"a": 2.1, "b": 2.1, "c": 1.3}, "frequency_below_which_heat_is_carried_in_100_nm_grains_cm-1": {"50%": 56, "90%": 87}, "percent_of_heat_by_the_lowest_three_branches_in_100_nm_grains": 55, "lattice_thermal_diffusivity_mm2_per_s": 1.7, "isochoric_heat_capacity_MJ_per_m3_K": 1.27, "heat_carriers": {"median_free_path_nm": 13, "median_speed_km_per_s": 1.5, "median_lifetime_ps": 8.4, "percent_of_heat_capacity_that_carries_half_the_heat": 4.9}, "frequency_below_which_heat_is_carried_cm-1": {"50%": 51, "90%": 84}, "percent_of_heat_by_frequency_cm-1": {"0 to 10": 2, "10 to 20": 9, "20 to 30": 11, "30 to 40": 13, "40 to 50": 14, "50 to 60": 10, "60 to 70": 14, "70 to 80": 12, "80 to 90": 7, "90 to 100": 3, "over 100": 3}, "percent_of_heat_by_branch": {"1": 19, "2": 18, "3": 23, "4": 7, "5": 11, "6": 8, "7 to 18": 14}, "modes_that_carry_the_most_heat": [{"branch": 3, "at": "q = (1/15, 0, 0)", "equivalent_wavevectors": 4, "frequency_cm-1": 16, "speed_km_per_s": 3.3, "lifetime_ps": 74, "percent_of_heat": 3.3}, {"branch": 3, "at": "q = (1/15, 0, 1/9)", "equivalent_wavevectors": 8, "frequency_cm-1": 22, "speed_km_per_s": 3.3, "lifetime_ps": 22, "percent_of_heat": 1.7}, {"branch": 3, "at": "q = (2/15, 1/15, 1/9)", "equivalent_wavevectors": 16, "frequency_cm-1": 40, "speed_km_per_s": 3.1, "lifetime_ps": 10, "percent_of_heat": 1.1}, {"branch": 3, "at": "q = (1/15, 1/15, 1/9)", "equivalent_wavevectors": 8, "frequency_cm-1": 28, "speed_km_per_s": 3.4, "lifetime_ps": 13, "percent_of_heat": 0.9}, {"branch": 2, "at": "q = (1/15, 0, 0)", "equivalent_wavevectors": 4, "frequency_cm-1": 11, "speed_km_per_s": 2.2, "lifetime_ps": 40, "percent_of_heat": 0.8}, {"branch": 1, "at": "q = (1/15, 0, 0)", "equivalent_wavevectors": 4, "frequency_cm-1": 10, "speed_km_per_s": 2.0, "lifetime_ps": 50, "percent_of_heat": 0.8}, {"branch": 3, "at": "q = (2/15, 0, 1/9)", "equivalent_wavevectors": 8, "frequency_cm-1": 35, "speed_km_per_s": 3.1, "lifetime_ps": 15, "percent_of_heat": 0.8}, {"branch": 2, "at": "q = (1/15, 0, 1/9)", "equivalent_wavevectors": 8, "frequency_cm-1": 14, "speed_km_per_s": 2.1, "lifetime_ps": 25, "percent_of_heat": 0.8}], "heat_capacity_weighted_anharmonic_linewidth_percent_of_frequency": 2.6, "cubic_forces_at_classical_thermal_displacements_percent_of_harmonic": 20, "four_phonon_percent_of_heat_carrying_phonons_scattering": 19, "tunnelling_percent_of_conductivity": 4}, "ground_state": {"method": "r²SCAN+rVV10", "program": "dft", "energy_above_hull_meV_per_atom": 0, "magnetic_order": "none"}, "notes_on_the_results": {"notes": ["The conductivity would be 28% higher without four-phonon scattering, and 2% lower in the relaxation-time approximation.", "Our own correction for the longest sound waves, which phono3py's mesh samples poorly, gives 5% of the conductivity.", "The grains' walls are taken to scatter every phonon. The conductivity in grains includes 0.08 W/(m K) of tunnelling, which was calculated again with the walls' scattering added to the modes' widths. The values by axis within one grain include tunnelling.", "Tunnelling isn't calculated again for the mean values without four-phonon scattering and with one isotope of each element, but is held at 0.08 W/(m K).", "By the fitted force constants, the lowest optical mode at Γ is 67 cm⁻¹, moving the atoms mostly perpendicular to c, with 66% of its kinetic energy on I and 34% on Ba; and the lowest mode of the waves that double the cell, at Z, is 34 cm⁻¹, moving the atoms mostly perpendicular to c, with 64% of its kinetic energy on Ba and 31% on I. Under 40 cm⁻¹ the fit can be off by tens of cm⁻¹, and can hide a weak instability. A mode can be low because its atoms are heavy, so these shares needn't show which atom is held most loosely.", "A separate calculation of its harmonic spectrum, by frozen waves, found no imaginary mode at its own wavevectors."]}, "run_times": {"this_property": ["Drawing of randomly displaced supercells: 2 s on 4 vCPUs (AMD EPYC).", "r²SCAN+rVV10 single point, 134 runs: from 7 s (18 atoms, 6 k-points) to 36 s (30 atoms, 6 k-points) on 4 vCPUs (Intel Xeon), summing to 39 min.", "r²SCAN+rVV10 single point, 26 runs (30 atoms): from 7 s (8 k-points) to 17 s (2×2×2 k-mesh) on 16 vCPUs, summing to 4.5 min.", "r²SCAN DFPT permittivity and Born charges with their ground state (6 atoms, 75 k-points, further k-points of its own for the field's response): 19 s on 4 vCPUs (Intel Xeon).", "phono3py and FourPhonon, phonon Boltzmann transport with three-phonon scattering and randomly sampled four-phonon processes, after a fit of force constants to given forces (6 atoms, 2,025 three-phonon q-points): 4.2 min on 16 vCPUs (Intel Xeon).", "Together these used 5.0 vCPU-hours."]}}